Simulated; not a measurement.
{"formula": "NiTi2O5", "space_group": "C2/c", "property": "magnetic ordering temperature, exchange couplings and magnons", "method": {"name": "r²SCAN+U (U = 2.4 eV on Ni and 1.4 eV on Ti) fit to collinear orders' energies, with a classical Monte Carlo", "program": "The DFT code and UppASD 6.0.2", "known_error": "On oxides and fluorides with a U it was mostly too low, and came within a quarter of the measured ordering temperature for 7 of 9 in our first test but only 1 of 11 in a second, where it gave 0.1 to 2 times the measured one, and it was far too high for a ferromagnetic iodide."}, "notes": ["The couplings are from the energies of collinear orders, with the relaxed crystal held. 20 runs were made, in cells of up to 32 atoms. The k-meshes have 30 to 60 points.", "The magnons are from linear spin-wave theory without anisotropy.", "The Curie–Weiss temperature is much rougher than an ordering temperature, and can have the wrong sign where couplings compete.", "A coupling's neighbours are the number of such pairs that an atom of its first site has, on average.", "With the same couplings, quantum spins S would have mean-field and Curie–Weiss temperatures (S + 1)/S times as large as these classical ones.", "With a U the couplings and magnons may still be too strong. Classical spins order too low, which can hide that in the temperature.", "The remaining notes are on the crystal's structure and ground state.", "In our tests on oxides of divalent Mn or Ni, the gap in r²SCAN with a U was mostly too narrow, by up to 1.8 eV.", "r²SCAN+U can choose the wrong magnetic order, or give one to a crystal that really has none."], "values": {"neel_temperature_K": 7.2, "mean_field_temperature_K": 9.6, "curie_weiss_temperature_K": -11, "model_keeps_the_order": true, "magnon_bandwidth_meV": 2.7, "fastest_magnon_speed_km_per_s": 1.3, "slowest_magnon_speed_km_per_s": 0.94, "mean_spins_with_what_they_induce_μB": {"Ni": 2.0}, "chief_couplings": [{"pair": "Ni–Ni", "distance_Å": 3.51, "neighbours": 2, "spins": "opposed", "J_meV": -0.56}, {"pair": "Ni–Ni", "distance_Å": 5.07, "neighbours": 2, "spins": "parallel", "J_meV": -0.1}, {"pair": "Ni–Ni", "distance_Å": 5.61, "neighbours": 4, "spins": "parallel", "J_meV": 0.02}, {"pair": "Ni–Ni", "distance_Å": 5.63, "neighbours": 2, "spins": "opposed", "J_meV": -0.31}, {"pair": "Ni–Ni", "distance_Å": 5.63, "neighbours": 2, "spins": "opposed", "J_meV": -0.05}, {"pair": "Ni–Ni", "distance_Å": 6.17, "neighbours": 4, "spins": "opposed", "J_meV": -0.19}]}, "structure": {"cell": {"a": 10.058, "b": 5.075, "c": 7.018, "beta": 110.77}, "sites": [["Ni", "4a", 0, 0, 0], ["Ti", "8f", 0.1339, 0.4853, 0.2213], ["O", "4e", 0, 0.2134, 0.25], ["O", "8f", 0.0857, 0.3525, 0.945], ["O", "8f", 0.1933, 0.1705, 0.6623]], "relaxed_in": "r²SCAN+U (U = 2.4 eV on Ni and 1.4 eV on Ti)", "starting_structure": "a calculated one from the Open Quantum Materials Database"}, "ground_state": {"method": "r²SCAN+U", "program": "dft", "energy_above_hull_meV_per_atom": 18, "magnetic_order": "antiferromagnetic"}, "notes_on_the_results": {"notes": ["They are fitted to E = −Σ J e·e over pairs of unit vectors, so a positive J favours parallel spins. There are 7 couplings, out to 7.0 Å, which take in those of longer bonds. Of the couplings, 1 is too small to tell from none, and taken as none. The fit misses the energies by 0.02 meV per spin, where those energies span 2.6 meV per spin.", "All of one atom's couplings add up to: Ni +2.48 meV. In such a sum each counts as positive where it favours this order. In the model, parallel spins lie 2.6 meV per spin above this order, with the structure held.", "In the model this order is stable against every small turn, so no spiral, canting or other order lies lower."]}, "run_times": {"this_property": ["r²SCAN+U single point, 19 runs (spin-polarised): from 9 s (16 atoms, 60 k-points) to 25 s (32 atoms, 36 k-points) on 16 vCPUs (AMD EPYC), summing to 4.9 min.", "r²SCAN+U single point (16 atoms, 60 k-points, spin-polarised): 23 s on 4 vCPUs (Intel Xeon).", "UppASD, classical Heisenberg Monte Carlo temperature scan with the model's ground state and spin waves (4 spins and 32 couplings per cell, supercells of some thousands of spins): 18 s on 16 vCPUs (AMD EPYC).", "Together these used 85 vCPU-minutes."]}}